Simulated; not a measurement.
{"formula": "SnClF", "space_group": "Pnma", "property": "band gap", "method": {"name": "HSE06, without phonons or spin–orbit coupling, but for the values that name the coupling", "program": "dft", "known_error": "In our tests on ten ionic halides to which it gave 4 to 6 eV, HSE06 was 1.1 to 2.6 eV narrower than the measured band gap."}, "notes": ["HSE06's band edges were sought on its k-mesh, at points where the ground state's bands lie at or near their edges, and where its own levels pointed to a narrower gap. So a place that symmetry doesn't fix is usually taken from those bands, and is only rough.", "The change that spin–orbit coupling makes to the gap is from HSE06 made self-consistent with it.", "Coordinates of k are in the reciprocal axes of the conventional cell."], "caution": "The crystal's structure or ground state is in some doubt; see the notes after the results.", "values": {"band_gap_eV": 4.24, "gap_type": "indirect", "valence_top_at": "Γ", "conduction_bottom_at": "near k = (0, 0.36, 0)", "least_direct_gap_eV": 4.27, "least_direct_gap_at": "near k = (0, 0.34, 0)", "band_gap_with_spin_orbit_eV": 4.2, "least_direct_gap_with_spin_orbit_eV": 4.23}, "structure": {"cell": {"a": 6.039, "b": 4.32, "c": 10.141}, "sites": [["Sn", "4c", 0.2117, 0.25, 0.0893], ["Cl", "4c", 0.3958, 0.25, 0.865], ["F", "4c", 0.3956, 0.25, 0.5224]], "relaxed_in": "r²SCAN+rVV10", "starting_structure": "a measured one from the Crystallography Open Database"}, "ground_state": {"method": "r²SCAN+rVV10", "program": "dft", "energy_above_hull_meV_per_atom": 0, "band_gap_eV": 3.61, "band_gap_with_spin_orbit_eV": 3.57, "magnetic_order": "none"}, "notes_on_the_results": {"notes": ["The remaining notes are on the crystal's structure and ground state.", "Learned potentials relaxed some other structures of this formula and put them higher, and DFT didn't calculate them, so one may still be lower."]}, "run_times": {"this_property": ["HSE06 single point with band energies, 2 runs (12 atoms): 11 s (18 k-points, bands at 3 k-points) and 17 s (30 k-points, bands at 9 k-points) on 16 vCPUs (AMD EPYC).", "HSE06+SOC single point with band energies (12 atoms, 18 k-points, bands at 3 k-points): 68 s on 16 vCPUs (AMD EPYC).", "Together these used 26 vCPU-minutes."]}}